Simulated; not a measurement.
{"property": "energy of a planar fault in a random alloy", "host": "GaAs", "host_structure": "zinc-blende", "alloy": "Ga(1−x)In(x)As at x = 0.5", "fault": "intrinsic stacking fault on (1 1 1)", "series": ["The intrinsic stacking fault on (1 1 1) in zinc-blende Ga(1−x)In(x)As"], "definition": "The energy is the excess over the same cell before it slips, for each unit of area. It's the mean over six planes, each slipped in turn in its three directions, with no atoms changing places, and so with no segregation. The alloy is taken as random, in the host's structure, and needn't be stable so.", "method": "r²SCAN, with plane waves and PAW, in a leaning periodic cell of 144 atoms with no vacuum, and one fault in its 20 Å. The cell is a special quasirandom one of our own making, with as many guests in each plane, annealed so that their pairs, and the changes in those on slipping, are near a random alloy's. Its volume and atoms were relaxed. After each slip the atoms and the cell's height relaxed again. The plane waves faded out smoothly about a cutoff of 390 eV, with Gaussian smearing of 0.02 eV, and energies are taken to zero width. It was relaxed on 2×2×1 k-points, and its energy is on 3×3×1. The DFT code's search for lower electronic states ran on each final structure, and included magnetic ones. HSE06 and PBEsol repeated every slip as single points on r²SCAN's structures, at 300 and 300 eV. The structures were scaled by 0.999 for PBEsol, which brings the pure host to that functional's own volume. HSE06 took the coarser mesh, and its energies add r²SCAN's change from that to the finer one. There is no spin–orbit coupling, and no vibration or temperature. r²SCAN took 3 such cells, from different seeds, and the energy is their mean. The other methods took the first alone, and add r²SCAN's change from that to the mean. The details below are the first's.", "known_errors": "The changes from the pure host missed their check against six measured alloys, of Cu, Ag, Ni and Ge. All fell, as measured, but five fell too far, and the median error was 91% (19 mJ/m²). In Cu that can take the energy below zero, where the measured ones stay positive. The one semiconductor was GeSi, whose measured change is within its own error. Real alloys needn't be random. Denser k-meshes moved three metallic alloys' energies by about 2 mJ/m² or less, which is up to a third of a small one. Six pure metals in this short cell were within 3 mJ/m² of their own records, which is 16% for Ag. Dilute cells from different seeds can be alike, and then understate the error.", "fault_energy_mJ_per_m2": {"r2SCAN": 36.2, "HSE06": 31.6, "PBEsol": 35.8}, "agreement": "The methods agree on the sign. They span 4.6, or 13% of their mean size.", "by_cell_r2SCAN_mJ_per_m2": [35.3, 35.9, 37.3], "by_slip_mJ_per_m2": {"r2SCAN": [40.1, 39.4, 35.3, 32.4, 40.8, 29.9, 34.8, 31.3, 33.6, 33.0, 26.6, 40.2, 35.6, 36.6, 35.1, 35.2, 34.3, 40.8], "HSE06": [35.2, 34.6, 30.6, 28.0, 35.9, 25.4, 30.2, 27.1, 29.3, 28.7, 22.6, 35.3, 31.3, 31.9, 30.6, 30.6, 29.7, 35.9], "PBEsol": [39.1, 38.2, 34.7, 32.1, 40.1, 30.0, 34.6, 31.4, 33.4, 32.9, 27.2, 39.4, 35.1, 36.0, 34.7, 35.0, 33.9, 39.8]}, "standard_deviation_of_single_slips_r2SCAN_mJ_per_m2": 4.0, "at_the_fault_r2SCAN": {"on_the_coarser_mesh_mJ_per_m2": 35.3, "expansion_along_the_normal_ang": 0.026, "bonds_across_a_plane": {"As–Ga": {"count": 18.0, "mean_ang": 2.477}, "As–In": {"count": 18.0, "mean_ang": 2.63}}}, "before_the_slip_r2SCAN": {"a_ang": 5.887, "a_over_the_host's": 1.0387, "bonds_in_the_cell": {"As–Ga": {"count": 144.0, "mean_ang": 2.478}, "As–In": {"count": 144.0, "mean_ang": 2.626}}, "mean_bader_charges_e": {"In": 0.84, "Ga": 0.77, "As": -0.8}, "cell_ang": [[12.489, -7.21, 0.0], [0.0, 14.421, 0.0], [0.0, 0.0, 20.394]], "atoms_ang": ["In 2.156 1.239 0.449", "Ga 4.239 4.797 0.458", "Ga 6.210 1.215 0.376", "Ga 8.251 4.800 0.429", "In 10.326 1.198 0.364", "Ga 0.015 12.028 0.437", "In 2.109 8.405 0.394", "In 4.190 -2.370 0.404", "Ga 6.273 8.340 0.468", "Ga 8.240 -2.394 0.437", "In 10.399 -6.021 0.463", "In 0.036 4.797 0.412", "As 2.114 1.253 3.102", "As 4.179 4.771 2.976", "As 6.072 1.161 2.870", "As 8.227 4.851 2.889", "As 10.379 1.185 2.973", "As 0.144 12.079 2.908", "As 2.081 8.230 3.007", "As 4.140 -2.280 3.034", "As 6.266 8.265 2.928", "As 8.183 -2.330 2.905", "As 10.568 -5.882 3.057", "As 0.118 4.754 3.044", "Ga 4.161 2.433 3.825", "Ga 6.228 5.948 3.802", "In 8.209 2.381 3.789", "In 10.419 6.037 3.793", "In 0.030 9.613 3.837", "Ga 2.103 -1.121 3.808", "In 4.171 9.603 3.764", "Ga 6.198 -1.142 3.773", "In 8.321 -4.796 3.846", "In 10.396 -1.259 3.889", "Ga 0.095 2.450 3.881", "Ga 2.132 5.911 3.856", "As 4.170 2.552 6.314", "As 6.380 5.917 6.308", "As 8.185 2.316 6.417", "As 10.316 6.052 6.420", "As -0.032 9.472 6.448", "As 2.054 -1.179 6.262", "As 4.211 9.574 6.357", "As 6.341 -1.144 6.251", "As 8.444 -4.872 6.476", "As 10.355 -1.223 6.532", "As 0.009 2.558 6.342", "As 2.006 5.937 6.346", "In -0.023 0.094 7.247", "Ga 2.084 3.605 7.161", "In 4.187 0.054 7.194", "Ga 6.239 3.594 7.217", "Ga 8.287 -0.006 7.220", "In 10.330 3.575 7.248", "Ga -0.020 7.124 7.187", "In 2.094 10.801 7.236", "In 4.211 7.111 7.203", "In 6.297 -3.580 7.252", "Ga 8.312 7.195 7.257", "Ga 10.429 -3.604 7.242", "As 0.001 0.167 9.880", "As 2.132 3.450 9.641", "As 4.155 -0.023 9.850", "As 6.333 3.529 9.711", "As 8.159 0.019 9.690", "As 10.330 3.723 9.846", "As 0.026 7.208 9.637", "As 2.193 10.915 9.850", "As 4.318 7.203 9.821", "As 6.110 -3.662 9.869", "As 8.299 7.215 9.768", "As 10.371 -3.710 9.701", "Ga 2.128 1.180 10.645", "In 4.190 4.725 10.638", "Ga 6.185 1.198 10.599", "Ga 8.272 4.835 10.556", "In 10.346 1.207 10.548", "In 0.030 12.105 10.685", "In 2.150 8.411 10.641", "Ga 4.187 -2.369 10.712", "Ga 6.276 8.421 10.655", "In 8.271 -2.427 10.637", "Ga 10.352 -6.001 10.585", "In 0.034 4.746 10.557", "As 2.186 1.132 13.144", "As 4.041 4.679 13.262", "As 6.122 1.131 13.099", "As 8.284 4.808 13.007", "As 10.421 1.237 13.161", "As 0.154 12.110 13.288", "As 2.236 8.316 13.268", "As 4.176 -2.418 13.194", "As 6.219 8.514 13.147", "As 8.205 -2.408 13.264", "As 10.287 -5.859 13.054", "As 0.094 4.893 13.181", "Ga 4.152 2.337 14.039", "In 6.186 6.007 13.993", "In 8.240 2.385 14.030", "In 10.385 6.083 13.933", "In 0.094 9.609 14.082", "Ga 2.203 -1.189 14.028", "Ga 4.181 9.646 14.011", "Ga 6.181 -1.192 14.008", "Ga 8.254 -4.772 13.958", "In 10.385 -1.191 14.080", "In 0.043 2.411 14.008", "Ga 2.103 5.975 14.076", "As 4.156 2.387 16.542", "As 6.222 5.831 16.605", "As 8.201 2.373 16.680", "As 10.426 6.015 16.539", "As 0.104 9.567 16.696", "As 2.261 -1.255 16.510", "As 4.091 9.644 16.497", "As 6.244 -1.066 16.495", "As 8.328 -4.809 16.414", "As 10.361 -1.006 16.688", "As 0.117 2.471 16.643", "As 1.963 5.935 16.544", "In 0.111 -0.034 17.403", "Ga 2.156 3.616 17.389", "Ga 4.208 0.041 17.354", "Ga 6.174 3.528 17.476", "Ga 8.241 0.040 17.444", "In 10.401 3.586 17.491", "Ga 0.009 7.206 17.411", "Ga 2.114 10.830 17.390", "In 4.123 7.167 17.416", "In 6.238 -3.556 17.392", "In 8.291 7.193 17.448", "In 10.398 -3.527 17.422", "As 0.042 -0.082 20.017", "As 2.239 3.688 19.874", "As 4.270 0.063 19.821", "As 6.243 3.578 19.982", "As 8.160 -0.064 19.927", "As 10.374 3.751 20.112", "As -0.012 7.220 19.845", "As 2.012 10.886 19.877", "As 4.286 7.142 20.045", "As 6.319 -3.731 20.038", "As 8.241 7.137 20.066", "As 10.276 -3.539 20.037"]}, "run_times": ["r²SCAN relaxation of the perfect crystal, in the DFT code (2 atoms): 9 s on 8 vCPUs (AMD EPYC).", "r²SCAN relaxation and single point of the perfect alloy, in the DFT code, 3 runs (144 atoms): 571 to 812 s each on 16 vCPUs (AMD EPYC).", "r²SCAN relaxation and single point of the alloy, slipped on one plane, in the DFT code, 54 runs (144 atoms): 451 to 922 s each on 16 vCPUs (AMD EPYC).", "HSE06 single points on r²SCAN's structures, in the DFT code (144 atoms): 309 s on one H200.", "PBEsol search for the perfect crystal's volume, in the DFT code (2 atoms): 3 s on 8 vCPUs (AMD EPYC).", "PBEsol single points on r²SCAN's structures, in the DFT code, 19 runs (144 atoms): 138 to 239 s each on 16 vCPUs (AMD EPYC)."]}